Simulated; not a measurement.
{"formula": "Na3Ca2BiO6", "space_group": "Fddd", "property": "surface energy and band edges", "of": {"face": "(1 0 3)", "termination": "O, with Na3Ca2BiO4 at 0.21 Å beneath it as cut"}, "method": {"name": "r²SCAN on a slab, with HSE06 for the band edges that are marked so", "program": "dft", "known_error": "In our tests on ten faces, ionisation energies were on average 0.4 eV off in HSE06 and 0.8 in r²SCAN, and up to 1.1 and 1.7 too low (MgO), and seven faces' affinities 0.3 and 0.4 eV off on average, and up to 0.9 and 1.2; the surface energy is untested."}, "notes": ["The band edges are the crystal's own, and leave out the face's states in the gap.", "The cut breaks 8.8 Na–O (2.40 to 2.52 Å), 5.9 Ca–O (2.33 to 2.38 Å) and 2.9 Bi–O (2.15 Å) bonds per nm², for the two new faces together.", "The slab is bare and stoichiometric. A learned potential (PET-OMat) chose its cut and starting positions, from which r²SCAN relaxed it, with its middle held. A reconstruction may have been missed.", "The remaining notes are on the crystal's structure and ground state.", "The gap in r²SCAN is typically 20 to 30% too narrow, by our tests."], "structure": {"origin_choice": 2, "cell": {"a": 6.695, "b": 9.595, "c": 19.934}, "sites": [["Na", "8a", 0.125, 0.125, 0.125], ["Na", "16g", 0.125, 0.125, 0.2881], ["Ca", "16g", 0.125, 0.125, 0.4555], ["Bi", "8b", 0.125, 0.125, 0.625], ["O", "16f", 0.125, 0.4027, 0.125], ["O", "32h", 0.0992, 0.3711, 0.7981]], "relaxed_in": "r²SCAN", "starting_structure": "a measured one from the Crystallography Open Database", "slab": {"atoms": 192, "thickness_A": 18.9, "surface_cell": {"a": 9.6, "b": 14.15, "gamma": 90.0}}}, "values": {"surface_energy_J_per_m2": 0.76, "ionisation_energy_eV": 5.23, "electron_affinity_eV": 2.93, "ionisation_energy_hse06_eV": 5.99, "electron_affinity_hse06_eV": 2.65, "gap_at_face_eV": 1.46, "filled_surface_states_above_valence_top_eV": 0.67, "empty_surface_states_below_conduction_bottom_eV": 0.17, "tensile_surface_stress_averaged_over_directions_N_per_m": 1.3, "outer_atoms_move_out_from_slab_middle_A": {"O": -0.12}}, "ground_state": {"method": "r²SCAN", "program": "dft", "energy_above_hull_meV_per_atom": 0, "magnetic_order": "none"}, "notes_on_the_results": {"notes": ["The values leave out spin–orbit coupling, which takes the crystal's gap from 2.30 to 2.33 eV, and can move both band edges."]}, "run_times": {"this_property": ["The learned potential PET-OMat, first guess at the structure, which DFT may not use (24 atoms): 8 s on 4 vCPUs (Intel Xeon).", "The learned potential PET-OMat, screening and relaxations of candidate slabs, 4 runs: from 80 s (at most 128 atoms, 1 face) to 5.4 min (at most 128 atoms, 14 faces) on 16 vCPUs, summing to 13 min.", "r²SCAN relaxation in a fixed cell, 3 runs (cell with vacuum): from 29 s (72 atoms, 6 k-points, 5 steps) to 2.7 min (192 atoms, 4 k-points, 4 steps) on 16 vCPUs (AMD EPYC), summing to 4.5 min.", "r²SCAN relaxation in a fixed cell, 2 runs (cell with vacuum, 4 steps): 3 s (48 atoms, 9 k-points) and 5 s (120 atoms, 6 k-points) on one H100 GPU.", "r²SCAN single point, 8 runs: from 8 s (24 atoms, 36 k-points) to 5.2 min (120 atoms, 6 k-points, cell with vacuum) on 4 vCPUs, summing to 13 min.", "r²SCAN single point (192 atoms, 6 k-points, cell with vacuum): 6 s on one H100 GPU.", "r²SCAN single point with band energies, 3 runs (cell with vacuum): from 80 s (120 atoms, 6 k-points, bands at 17 k-points) to 5.5 min (192 atoms, 6 k-points, bands at 12 k-points) on 16 vCPUs, summing to 9.6 min.", "HSE06 single point, 4 runs: from 21 s (24 atoms, 32 k-points) to 5.4 min (120 atoms, 2 k-points, cell with vacuum) on 16 vCPUs (Intel Xeon), summing to 8.5 min.", "r²SCAN single point with band energies (24 atoms, 32 k-points, bands at 1 k-point): 7 s on 4 vCPUs (AMD EPYC 9R45).", "r²SCAN single point, 3 runs (cell with vacuum): from 13 s (48 atoms, 9 k-points) to 30 s (72 atoms, 16 k-points) on 16 vCPUs, summing to 65 s.", "r²SCAN relaxation in a fixed cell (72 atoms, 9 k-points, cell with vacuum, 2 steps): 29 s on 16 vCPUs (Intel Xeon).", "Together these used 11 vCPU-hours and 14 s of an H100.", "These runs were for 3 cuts of its faces together."]}}